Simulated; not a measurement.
{"formula": "Bi3InO6", "space_group": "R-3", "property": "surface energy and band edges", "of": {"face": "(2 1 -3 4)", "termination": "O, with O at 0.15 Å and Bi2O at 0.26 Å beneath it as cut"}, "method": {"name": "r²SCAN on a slab, with HSE06 for the band edges that are marked so", "program": "dft", "known_error": "In our tests on ten faces, ionisation energies were on average 0.4 eV off in HSE06 and 0.8 in r²SCAN, and up to 1.1 and 1.7 too low (MgO), and seven faces' affinities 0.3 and 0.4 eV off on average, and up to 0.9 and 1.2; the surface energy is untested."}, "notes": ["The band edges are the crystal's own, and leave out the face's states in the gap.", "The slab is bare and stoichiometric. A learned potential (PET-OMat) chose its cut and starting positions, from which r²SCAN relaxed it, with its middle held. A reconstruction may have been missed.", "The remaining notes are on the crystal's structure and ground state.", "With spin–orbit coupling a gap in r²SCAN is usually too narrow, so it needn't be nearer the real one than the gap without."], "caution": "Some of these results are doubtful; see the notes after them.", "structure": {"cell": {"a": 10.327, "c": 10.749}, "sites": [["Bi", "18f", 0.05, 0.2571, 0.2031], ["In", "3a", 0, 0, 0], ["In", "3b", 0, 0, 0.5], ["O", "18f", 0.0202, 0.1725, 0.8715], ["O", "18f", 0.0562, 0.2017, 0.3936]], "relaxed_in": "r²SCAN", "starting_structure": "a calculated one from the Alexandria database", "slab": {"atoms": 160, "thickness_A": 16.8, "surface_cell": {"a": 6.96, "b": 22.66, "gamma": 86.4}}}, "values": {"surface_energy_J_per_m2": 0.49, "ionisation_energy_eV": 5.17, "electron_affinity_eV": 2.44, "ionisation_energy_hse06_eV": 5.57, "electron_affinity_hse06_eV": 2.18, "gap_at_face_eV": 2.47, "filled_surface_states_above_valence_top_eV": 0.26, "tensile_surface_stress_averaged_over_directions_N_per_m": 0.9, "outer_atoms_move_out_from_slab_middle_A": {"O": -1.05}}, "ground_state": {"method": "r²SCAN", "program": "dft", "energy_above_hull_meV_per_atom": 59, "magnetic_order": "none"}, "notes_on_the_results": {"notes": ["Relaxing forms new Bi–O bonds of 2.11 Å in place of severed ones.", "It moves O atoms by up to 1.2 Å, so the values are of a face that has rearranged, and may no longer end as it was cut.", "The surface energy isn't converged with thickness: a thinner slab gives 0.57 J/m².", "The cut breaks 7.6 Bi–O (2.14 to 2.42 Å) and 2.5 In–O (2.18 to 2.19 Å) bonds per nm², besides 2.5 Bi–O (2.72 to 2.86 Å) contacts, for the two new faces together.", "The values leave out spin–orbit coupling, which takes the crystal's gap from 2.72 to 2.49 eV, and can move both band edges.", "The remaining notes are on the crystal's structure and ground state.", "Without spin–orbit coupling, a wide gap in r²SCAN of an oxide of Bi is typically within about 10% of the measured edge of absorption."]}, "run_times": {"this_property": ["The learned potential PET-OMat, first guess at the structure, which DFT may not use (20 atoms): 10 s on 4 vCPUs (AMD EPYC).", "The learned potential PET-OMat, screening and relaxations of candidate slabs, 4 runs (at most 128 atoms): from 1.7 min (1 face) to 5.3 min (14 faces) on 16 vCPUs, summing to 11 min.", "r²SCAN relaxation in a fixed cell, 4 runs (cell with vacuum): from 32 s (60 atoms, 6 k-points, 8 steps) to 2.8 min (160 atoms, 3 k-points, 8 steps) on 16 vCPUs, summing to 5.5 min.", "r²SCAN single point, 10 runs: from 23 s (60 atoms, 9 k-points, cell with vacuum) to 4.8 min (60 atoms, 64 k-points, cell with vacuum) on 16 vCPUs, summing to 16 min.", "r²SCAN single point, 4 runs (20 atoms): from 9 s to 28 s (both of those: 36 k-points) on 4 vCPUs, summing to 60 s.", "r²SCAN single point with band energies (160 atoms, 3 k-points, bands at 11 k-points, cell with vacuum): 1.8 min on 16 vCPUs (AMD EPYC).", "r²SCAN single point with band energies, 2 runs (20 atoms, bands at 1 k-point): 5 s (3×3×3 k-mesh) and 8 s (54 k-points) on 4 vCPUs (AMD EPYC).", "HSE06 single point with band energies (20 atoms, 54 k-points, bands at 3 k-points): 30 s on 16 vCPUs (AMD EPYC).", "HSE06 single point (100 atoms, 2 k-points, cell with vacuum): 4.8 min on 16 vCPUs (Intel Xeon).", "Together these used 10 vCPU-hours.", "These runs were for 5 cuts of its faces together."]}}